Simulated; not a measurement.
{"formula": "BaAl(BO3)F2", "space_group": "P-62c", "property": "elastic stiffness", "method": {"name": "r²SCAN, from the stresses under strains of about 1% with the atoms relaxed, at 0 K", "program": "dft", "known_error": "In our tests of r²SCAN on semiconductors and insulators without moments, the bulk modulus was typically 6% from the measured one (167 crystals), and the shear modulus 4%, mostly too high (57)."}, "notes": ["The constants are the independent ones, in Voigt's notation, with x along a and y in the plane of a and b.", "The first three moduli are a polycrystal's, as Hill's means of Reuss's and Voigt's bounds, and they give the sound speeds and the Debye temperature. The hydrostatic bulk modulus is a single crystal's, in the limit of zero pressure. The minimum conductivity is Cahill's estimate of what vibrations alone would carry in the same solid fully disordered, at high temperature, and isn't the crystal's.", "An elastically stable crystal can still have unstable vibrations.", "The remaining notes are on the crystal's structure and ground state.", "The gap in r²SCAN is typically 20 to 30% too narrow, by our tests."], "values": {"bulk_modulus_GPa": 79.1, "shear_modulus_GPa": 43.0, "young_modulus_GPa": 109, "poisson_ratio": 0.27, "elastically_stable": true, "elastic_constants_GPa": {"C11": 165, "C12": 78.7, "C13": 41.4, "C33": 98.2, "C44": 42.4}, "density_g_per_cm3": 4.47, "hydrostatic_bulk_modulus_GPa": 74.7, "bulk_modulus_bounds_GPa": [74.7, 83.5], "shear_modulus_bounds_GPa": [42.5, 43.4], "universal_anisotropy_index": 0.23, "bulk_over_shear_modulus": 1.84, "young_moduli_along_x_y_z_GPa": [122, 122, 84.2], "linear_compressibilities_along_x_y_z_per_TPa": [2.77, 2.77, 7.85], "longitudinal_sound_speed_km_per_s": 5.52, "transverse_sound_speed_km_per_s": 3.1, "mean_sound_speed_km_per_s": 3.45, "debye_temperature_K": 447, "minimum_lattice_thermal_conductivity_W_per_m_K": 1.2}, "structure": {"cell": {"a": 4.887, "c": 9.372}, "sites": [["Ba", "2a", 0, 0, 0], ["Al", "2c", "1/3", "2/3", 0.25], ["B", "2d", "2/3", "1/3", 0.25], ["O", "6h", 0.3829, 0.0555, 0.25], ["F", "4f", "1/3", "2/3", 0.0538]], "relaxed_in": "r²SCAN", "starting_structure": "a measured one from the Crystallography Open Database"}, "ground_state": {"method": "r²SCAN", "program": "dft", "energy_above_hull_meV_per_atom": 0, "magnetic_order": "none"}, "notes_on_the_results": {"notes": ["The remaining notes are on the crystal's structure and ground state.", "The crystal's relaxation began in space group P-6 with 16 atoms in the primitive cell, and ended within 0.03 Å of the higher symmetry of space group P-62c."]}, "run_times": {"this_property": ["r²SCAN relaxation in a fixed cell for the elastic constants, 3 runs (16 atoms, 108 k-points): from 12 s (1 step) to 46 s (6 steps) on 4 vCPUs (Intel Xeon), summing to 1.7 min.", "r²SCAN relaxation in a fixed cell for the elastic constants, 2 runs (16 atoms, 108 k-points): 24 s (6 steps) and 39 s (7 steps) on 16 vCPUs (AMD EPYC).", "Together these used 24 vCPU-minutes."]}}